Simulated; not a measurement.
{"formula": "AgZn3InS5", "space_group": "P1", "property": "band gap", "method": {"name": "HSE06, without phonons or spin–orbit coupling, but for the values that name the coupling", "program": "dft", "known_error": "In our tests on 80 compounds of Cu or Ag, HSE06 missed the measured gap by 0.35 eV on average, and was usually too narrow."}, "structure": {"cell": {"a": 6.433, "b": 6.788, "c": 10.397, "alpha": 70.84, "beta": 89.95, "gamma": 89.91}, "sites": [["Ag", "1a", 0, 0, 0], ["Ag", "1a", 0.498, 0.5224, 0.6046], ["Zn", "1a", 0.0013, 0.1942, 0.5921], ["Zn", "1a", 0.4951, 0.9396, 0.7926], ["Zn", "1a", 0.4966, 0.3366, 0.0077], ["Zn", "1a", 0.496, 0.1272, 0.4069], ["Zn", "1a", 0.9893, 0.3921, 0.2111], ["Zn", "1a", 0.9945, 0.8012, 0.4052], ["In", "1a", 0.4966, 0.7371, 0.1987], ["In", "1a", 0.9962, 0.603, 0.803], ["S", "1a", 0.3585, 0.8151, 0.3969], ["S", "1a", 0.3602, 0.1768, 0.5982], ["S", "1a", 0.3605, 0.3867, 0.2072], ["S", "1a", 0.3802, 0.6019, 0.8181], ["S", "1a", 0.3932, 0.0177, 0.9891], ["S", "1a", 0.8579, 0.9498, 0.785], ["S", "1a", 0.8591, 0.3456, 0.0143], ["S", "1a", 0.8622, 0.1266, 0.4004], ["S", "1a", 0.8807, 0.7168, 0.2165], ["S", "1a", 0.8926, 0.5239, 0.596]], "relaxed_in": "r²SCAN", "starting_structure": "a calculated one from the Materials Project"}, "values": {"band_gap_eV": 2.41, "gap_type": "direct", "valence_top_at": "Γ", "conduction_bottom_at": "Γ", "least_direct_gap_eV": 2.41, "band_gap_with_spin_orbit_eV": 2.41}, "ground_state": {"method": "r²SCAN", "program": "dft", "energy_above_hull_meV_per_atom": 15, "band_gap_eV": 1.74, "magnetic_order": "none"}, "notes_on_the_results": {"notes": ["Spin–orbit coupling doesn't change the gap in r²SCAN on this structure, and so is taken not to change HSE06's."]}, "run_times": {"this_property": ["HSE06 single point (20 atoms, 24 k-points): 32 s on 32 vCPUs (Intel Xeon).", "r²SCAN+SOC single point with band energies (20 atoms, 24 k-points, with a search for the band edges over many further k-points): 1.8 min on 16 vCPUs (AMD EPYC).", "Together these used 46 vCPU-minutes.", "Of these, the runs added for a study of the band edges with spin–orbit coupling (methods run: r²SCAN+SOC) used 29 vCPU-minutes.", "A calculation may also rest on runs that weren't added for it."]}}